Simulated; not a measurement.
{"formula": "Tl2MgVF6", "space_group": "Fm-3m", "property": "orbital make-up of the electronic states", "method": {"name": "r²SCAN+U (U = 1 eV on V), with Löwdin's projections of the states", "program": "our DFT code", "known_error": "In our tests on eleven compounds of Cr to Ni, VASP's U, which acts on other orbitals than our DFT code's, gave the d states 1 to 9 points more of the valence edge, in one made the lowest empty state another band's, and moved the d states' centre up by up to 0.4 eV and the anion's p down by up to 0.6 in the five where those were compared, while another choice of orbitals often changes a share by 10 to 60% of itself."}, "notes": ["Our DFT code projects the states on free atoms' orbitals, made orthogonal by Löwdin's method, and our own script averages over energy, so counts and shares are approximate.", "A shell's centre is the mean energy of the middle 80% of its filled states, over all its element's atoms, and its marks are the means around their 10% and 90% points. Its count includes its share of the bonds, so a formally empty shell has one too.", "What a shell has below the lowest energy that is counted, as in the 2s bands of N, O and F, is left out, so its count can be short.", "Energies are from the valence-band top, and states are counted down to −12 eV, or −17 for Tl 6s. A shell may have gaps between its marks, so its centre is a mean and needn't be a level. Weight in a distant band can pull a mark far out, and the centre too.", "The U lowers the filled states of the shell that it acts on and raises the empty ones, so these figures depend on its size.", "The shares of the highest filled and the lowest empty state are means over any states that are degenerate with them. Those within 0.3 eV can differ, since a flatter band nearby can outweigh that state.", "The rest of the states lies in shells that aren't named, such as most elements' outer s, or in no orbital, as between the atoms. Most metals' empty p shells aren't projected on, so their neighbours' counts and shares take in part of that weight.", "These states are calculated without spin–orbit coupling, which would split Tl 6p.", "The remaining notes are on the crystal's structure and ground state.", "In our tests on five chlorides and bromides, the gap in r²SCAN with a U was up to 1.5 eV too narrow. We have tested no fluoride, whose gap may be several eV too narrow.", "With spin–orbit coupling a gap in r²SCAN+U is usually too narrow, so it needn't be nearer the real one than the gap without.", "r²SCAN+U can choose the wrong magnetic order, or give one to a crystal that really has none."], "caution": "The crystal's structure or ground state is in some doubt; see the notes after the results.", "values": {"filled_shells": {"Tl 6s": {"electrons_per_atom": 1.9, "centre_eV": -4.52, "lower_mark_eV": -7.5, "upper_mark_eV": -2.8}, "Tl 6p": {"electrons_per_atom": 0.5, "centre_eV": -6.12, "lower_mark_eV": -7.1, "upper_mark_eV": -4.3}, "V 3d": {"electrons_per_atom": 3.4, "centre_eV": -0.68, "lower_mark_eV": -6.3, "upper_mark_eV": 0.0}, "F 2p": {"electrons_per_atom": 5.7, "centre_eV": -5.78, "lower_mark_eV": -7.2, "upper_mark_eV": -4.6}}, "shares_within_0.3_eV_of_the_valence_band_top_percent": {"V 3d": 91, "F 2p": 8}, "shares_within_0.3_eV_of_the_conduction_band_bottom_percent": {"Tl 6p": 75, "V 3d": 5, "F 2p": 3, "Tl 6s": 1, "the rest": 16}, "shares_of_the_highest_filled_state_percent": {"V 3d": 90, "F 2p": 10}, "shares_of_the_lowest_empty_state_percent": {"Tl 6p": 75, "V 3d": 6, "F 2p": 2, "the rest": 17}, "other_spins_edge_below_the_valence_band_top_eV": 2.7, "other_spins_edge_above_the_conduction_band_bottom_eV": 0.12, "top_and_bottom_have_opposite_spins": false}, "structure": {"cell": {"a": 8.264}, "sites": [["Tl", "8c", 0.25, 0.25, 0.25], ["Mg", "4a", 0, 0, 0], ["V", "4b", 0.5, 0.5, 0.5], ["F", "24e", 0.244, 0, 0]], "relaxed_in": "r²SCAN+U (U = 1 eV on V)", "starting_structure": "a calculated one from the Alexandria database"}, "ground_state": {"method": "r²SCAN+U", "program": "our DFT code", "energy_above_hull_meV_per_atom": 3, "magnetic_order": "ferromagnetic", "kind_of_order_is_decided_in_this_method": false}, "notes_on_the_results": {"notes": ["The remaining notes are on the crystal's structure and ground state.", "The magnetic order is undecided, since the lowest states are too close to rank with confidence.", "The gap depends on the order: in r²SCAN+U and on the same k-points, another state, with opposed spins and no net moment, has a gap that is 0.07 eV wider."]}, "run_times": {"this_property": ["Our DFT code, r²SCAN+U single point with density of states (10 atoms, 6×6×6 k-mesh, 12×12×12 k-mesh for the density of states, spin-polarised): 13 s on 16 vCPUs (Intel Xeon)."]}}